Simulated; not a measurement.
{"formula": "NH4AgMoS4", "space_group": "I-4", "property": "dielectric response", "method": {"name": "r²SCAN perturbation theory for the field, and r²SCAN+rVV10 finite displacements for the vibrations, at 0 K", "program": "dft", "known_error": "In our tests against measurements, in r²SCAN, electronic permittivities over 5, in transition metals' compounds, were typically 16% too high (12 crystals), but no tested crystal was molecular or hydrogen-bonded."}, "notes": ["Harmonic stretches of bonds to H lie several per cent above the real ones.", "In our tests on crystals that have gaps under 1.5 eV and no Pb or Bi, the electronic permittivity was up to 40% off.", "The indices and the reflectance, at normal incidence, hold well below the gap and above the vibrations, and the polarisability is by Clausius and Mossotti's relation. A single permittivity is a mean over directions, and the single index and the reflectance follow from the mean electronic permittivity. The principal indices are listed lowest first, and the birefringence is their spread.", "Tensors have x along a and y in the plane of a and b, and a Born tensor is that of the atom at its site's listed position, with a row for each direction of the field.", "The listed frequencies are harmonic, at Γ and transverse, with each degenerate set given once, and a negative one is imaginary. Stability away from Γ wasn't calculated.", "The remaining notes are on the crystal's structure and ground state.", "r²SCAN+rVV10 puts Cu's and Ag's filled d levels too high, so such a compound's gap is typically 0.6 to 1.1 eV too narrow, and can close."], "values": {"static_permittivity": null, "electronic_permittivity": 5.6, "ionic_permittivity": null, "refractive_index": 2.37, "principal_refractive_indices": [2.274, 2.274, 2.542], "birefringence": 0.268, "reflectance_below_the_gap": 0.165, "electronic_polarisability_Å3_per_formula_unit": 26.0, "static_permittivity_tensor": null, "electronic_permittivity_tensor": [[5.17, 0, 0], [0, 5.17, 0], [0, 0, 6.46]], "born_charges_e": [{"site": "Ag", "mean": 0.3, "tensor": [[0.47, -0.02, 0], [0.02, 0.47, 0], [0, 0, -0.04]]}, {"site": "Mo", "mean": 2.89, "tensor": [[2.55, 0.07, 0], [-0.07, 2.55, 0], [0, 0, 3.58]]}, {"site": "N", "mean": -0.71, "tensor": [[-0.9, -0.17, 0], [0.17, -0.9, 0], [0, 0, -0.33]]}, {"site": "H", "mean": 0.52, "tensor": [[0.33, -0.02, 0.07], [-0.14, 0.87, -0.19], [0.11, -0.21, 0.35]]}, {"site": "S", "mean": -1.14, "tensor": [[-0.82, 0.65, -0.31], [0.71, -1.43, 0.68], [-0.69, 1.03, -1.15]]}], "infrared_active_frequencies_cm-1": [-165, 46, 61, 153, 157, 182, 183, 208, 269, 451, 456, 1376, 1431, 1693, 3351, 3361], "permittivity_that_each_adds": null, "other_optical_frequencies_cm-1": [94, 235, 249, 449, 1635, 3278], "highest_polar_longitudinal_frequency_cm-1": 3372}, "structure": {"cell": {"a": 7.889, "c": 5.778}, "sites": [["Ag", "2a", 0, 0, 0], ["Mo", "2b", 0, 0, 0.5], ["N", "2c", 0, 0.5, 0.25], ["H", "8g", 0.0444, 0.4022, 0.3506], ["S", "8g", 0.121, 0.7976, 0.7069]], "relaxed_in": "r²SCAN+rVV10", "starting_structure": "a calculated one from the Materials Project"}, "ground_state": {"method": "r²SCAN+rVV10", "program": "dft", "energy_above_hull_meV_per_atom": 56, "magnetic_order": "none"}, "notes_on_the_results": {"notes": ["The static permittivity is too unsure to count as a result. A vibration at Γ is imaginary, at 165i cm⁻¹, so in r²SCAN+rVV10 the crystal would distort, unless zero-point motion or heat holds it. The ions' response holds only at a minimum. From the electrons and the real vibrations alone, the static permittivity would be 7.29 in the plane of a and b and 14.2 along c, with a mean of 9.60. That leaves out a polar vibration that came out imaginary or at zero, so a real crystal's value may be far higher for a field along that vibration's dipole.", "The lowest optical vibration's kinetic energy is 96% H, and the highest one's 92% H."]}, "run_times": {"this_property": ["r²SCAN+rVV10 finite-difference Γ-point phonons with their ground state (11 atoms, 96 k-points): 89 s on 16 vCPUs (Intel Xeon).", "r²SCAN DFPT permittivity and Born charges with their ground state (11 atoms, 96 k-points, further k-points of its own for the field's response): 10 s on 16 vCPUs (AMD EPYC).", "Together these used 26 vCPU-minutes."]}}